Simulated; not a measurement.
{"formula": "C20H18N4O12S2", "space_group": "P-1", "property": "spin–orbit splittings at the band edges", "method": {"name": "r²SCAN with spin–orbit coupling", "program": "dft", "known_error": "In our tests on 11 semiconductors with no atom heavier than tellurium, r²SCAN's split-off energies were typically 5% under the measured ones (in Carrier and Wei, arXiv:cond-mat/0403409), while its gaps are usually too narrow, and its spin splittings have had only one test against measurement (Sakano et al., arXiv:1205.3005)."}, "notes": ["The bands, and so the gap, were made self-consistent with spin–orbit coupling, with no atom moved.", "The crystal has an inversion, which with time reversal keeps every level twofold, so no band's spins are split.", "Coordinates of k are in the reciprocal axes of the conventional cell.", "The remaining notes are on the crystal's structure and ground state.", "In a crystal of molecules, the gap in r²SCAN+rVV10 was typically 35 to 45% narrower than by G₀W₀ in our tests."], "values": {"r²SCAN_gap_without_the_coupling_eV": 2.67, "r²SCAN_gap_with_the_coupling_eV": 2.67, "valence_top_at": "near k = (0.5, 0.5, 0.42)", "conduction_bottom_at": "near k = (0.5, 0.5, 0.42)", "valence_spin_splitting_meV": 0, "valence_spin_splitting_coefficient_α_eV_Å": 0, "conduction_spin_splitting_meV": 0, "conduction_spin_splitting_coefficient_α_eV_Å": 0}, "structure": {"cell": {"a": 5.204, "b": 8.257, "c": 12.538, "alpha": 87.94, "beta": 90.51, "gamma": 87.08}, "sites": [["C", "2i", 0.0169, 0.4192, 0.0223], ["C", "2i", 0.0292, 0.8042, 0.8795], ["C", "2i", 0.1826, 0.1725, 0.0584], ["C", "2i", 0.2419, 0.1294, 0.5817], ["C", "2i", 0.3329, 0.6706, 0.6199], ["C", "2i", 0.3306, 0.6795, 0.4216], ["C", "2i", 0.3531, 0.1737, 0.6758], ["C", "2i", 0.3449, 0.179, 0.4837], ["C", "2i", 0.4399, 0.7239, 0.5179], ["C", "2i", 0.4318, 0.7309, 0.3257], ["H", "2i", 0.084, 0.528, 0.6808], ["H", "2i", 0.076, 0.0554, 0.5826], ["H", "2i", 0.1137, 0.8815, 0.8202], ["H", "2i", 0.165, 0.6059, 0.4242], ["H", "2i", 0.2813, 0.5951, 0.865], ["H", "2i", 0.3113, 0.0672, 0.0529], ["H", "2i", 0.2717, 0.1359, 0.7514], ["H", "2i", 0.3456, 0.3358, 0.9408], ["H", "2i", 0.3397, 0.175, 0.3343], ["O", "2i", 0.0598, 0.5935, 0.2302], ["O", "2i", 0.1457, 0.5702, 0.6112], ["O", "2i", 0.2354, 0.132, 0.3938], ["O", "2i", 0.231, 0.8348, 0.1445], ["O", "2i", 0.4128, 0.7156, 0.7067], ["O", "2i", 0.4785, 0.5793, 0.147], ["N", "2i", 0.1299, 0.6511, 0.9037], ["N", "2i", 0.2071, 0.3119, -0.0012], ["S", "2i", 0.2874, 0.6825, 0.2041]], "relaxed_in": "r²SCAN+rVV10", "starting_structure": "a measured one from the Crystallography Open Database"}, "ground_state": {"method": "r²SCAN+rVV10", "program": "dft", "energy_above_hull_meV_per_atom": 194, "magnetic_order": "none"}, "notes_on_the_results": {"notes": ["Without the coupling, neither edge is a threefold level that lies clear of the other bands, so no split-off energy is given.", "The remaining notes are on the crystal's structure and ground state.", "Its volume ends 6% smaller than in the measured structure from which it began. The calculation leaves out thermal and zero-point expansion."]}, "run_times": {"this_property": ["r²SCAN single point, 2 runs (56 atoms): 14 s (20 k-points) and 33 s (80 k-points) on 16 vCPUs (Intel Xeon).", "r²SCAN single point with band energies, 3 runs (56 atoms, 20 k-points): from 25 s (bands at 27 k-points) to 40 s (bands at 81 k-points) on 16 vCPUs (Intel Xeon), summing to 98 s.", "r²SCAN+SOC single point with band energies (56 atoms, 20 k-points, with a search for the band edges over many further k-points): 69 s on 16 vCPUs (Intel Xeon).", "Together these used 57 vCPU-minutes."]}}